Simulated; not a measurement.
{"formula": "CrH", "space_group": "P6_3/mmc", "property": "relaxed structure and ground state", "method": {"name": "BEEF-vdW", "program": "VASP 6.6.1", "in_general": "The crystal is relaxed with density functional theory in VASP, a plane-wave PAW code, using BEEF-vdW, a nonlocal van der Waals functional that was trained on molecules, solids and surfaces, with spin. DFT starts from a learned potential's guess (PET-MAD or PET-OMat) where that lies near the starting structure, and from the starting structure too where the guess goes far. A few collinear magnetic orders are tried wherever a moment survives, and the relaxation keeps the starting symmetry unless such an order lowers it. All this is at 0 K, for perfectly ordered crystals, without zero-point energy, spin–orbit coupling or a Hubbard U. VASP gives the energies, forces and stresses, and our own optimiser moves the atoms and the cell, with the stress corrected for the finite cutoff."}, "structure": {"cell": {"a": 2.676, "c": 4.353}, "sites": [["Cr", "2c", "1/3", "2/3", 0.25], ["H", "2a", 0, 0, 0]], "relaxed_in": "BEEF-vdW", "starting_structure": "a calculated one from the Alexandria database", "before_relaxation": {"space_group": "P6_3/mmc", "cell": {"a": 2.67, "c": 4.35}, "sites": [["Cr", "2c", "1/3", "2/3", 0.25], ["H", "2a", 0, 0, 0]]}}, "values": {"volume_Å3_per_atom": 6.75, "density_g_per_cm3": 6.52, "formation_energy_eV_per_atom": 0.099, "band_gap_eV": 0.0, "magnetic_order": "none"}, "notes_on_the_results": {"notes": ["Relaxed CrH: space group P6_3/mmc, 4 atoms in the primitive cell, 6.75 Å³ per atom, 6.52 g/cm³", "Neighbours: Cr has 6 H at 1.89 Å and 12 Cr (6 at 2.67 and 6 at 2.68 Å) [CrH₆ trigonal prism]. H has 6 Cr at 1.89 Å.", "Formation energy: 0.099 eV per atom, from antiferromagnetic bcc Cr (space group Im-3m) and H₂ molecules.", "Magnetism: no moments. No lower state came from starting with parallel or opposed spins.", "Band gap (BEEF-vdW): none, so it is a metal. The density of states at the Fermi level, averaged over about 0.1 eV, is 0.55 per eV per atom."]}, "run_times": {"this_calculation": ["VASP, BEEF-vdW single point, 15 runs (light settings): from 16 s (4 atoms, 245 k-points, spin-polarised) to 3.1 min (8 atoms, 576 k-points, spin-polarised) on 16 vCPUs, summing to 16 min.", "VASP, BEEF-vdW single point, 3 runs (16 atoms, 288 k-points, spin-polarised, light settings): 96 s to 5.3 min each on 32 vCPUs, summing to 9.0 min.", "The learned potential PET-OMat, finite-difference Hessian to precondition DFT's relaxation, 6 runs: from 7 s to 9 s (both of those: 4 atoms) on 4 vCPUs (Intel Xeon), summing to 45 s.", "VASP, BEEF-vdW relaxation, 6 runs: from 1.8 min (4 atoms, 4,800 k-points, 4 steps) to 26 min (8 atoms, 320 k-points, spin-polarised, 11 steps) on 16 vCPUs, summing to 44 min.", "VASP, BEEF-vdW single point with band energies (4 atoms, 2,025 k-points, bands at 316 k-points): 49 s on 16 vCPUs (AMD EPYC).", "Together these used 21 vCPU-hours."]}}